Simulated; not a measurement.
{"formula": "Sc12Ni6Te", "space_group": "Im-3", "property": "relaxed structure and formation energy", "method": {"name": "r²SCAN", "program": "dft", "known_error": "On alloys and other crystals with few anions or none in our tests, it missed measured formation enthalpies by 0.05 eV per atom and volumes by 1.5% on average. Its competing phases and elements may have used any of our builds. Put on one zero, their energies agreed within 0.13 meV per atom in nine of ten, but about one magnetic run in fifty ended in another state."}, "notes": ["A learned potential took the relaxation's first steps, and DFT finished it. No distortion of lower symmetry was looked for, except any that an order of spins or orbitals brings, so the crystal may be unstable against one.", "The values with spin–orbit coupling rest on a further run, with no atom moved. All the others leave it out.", "The hull is built from a list of measured and predicted phases of these elements, in the same method. Most of those were relaxed by a learned potential and then loosely by DFT, which in a few left the potential's cell as it was.", "In our tests the cohesive energies of 22 transition metals missed by 0.4 eV per atom on average, and a compound carries its elements' errors in proportion.", "The states at the Fermi level are averaged over about 0.1 eV.", "The formation energy is relative to hcp Sc (ferromagnetic in r²SCAN, unlike the real metal; the moments lower that metal by about 40 meV per Sc atom), ferromagnetic fcc Ni and trigonal Te.", "Our list of phases has no other structure of this formula, so none was compared."], "structure": {"cell": {"a": 9.037}, "sites": [["Sc", "24g", 0, 0.1899, 0.3035], ["Ni", "12e", 0.1318, 0, 0.5], ["Te", "2a", 0, 0, 0]], "relaxed_in": "r²SCAN", "before_relaxation": {"source": "a calculated one from the Alexandria database", "space_group": "Im-3", "cell": {"a": 9.074}, "sites": [["Sc", "24g", 0, 0.1903, 0.3015], ["Ni", "12e", 0.1317, 0, 0.5], ["Te", "2a", 0, 0, 0]]}}, "values": {"formation_energy_eV_per_atom": -0.439, "energy_above_hull_meV_per_atom": 25, "cohesive_energy_eV_per_atom": 4.57, "band_gap_eV": 0.0, "states_at_fermi_level_per_eV_per_atom": 0.74, "unenhanced_sommerfeld_coefficient_mJ_per_K2_per_mol_of_atoms": 1.74, "density_g_per_cm3": 4.59, "volume_Å3_per_atom": 19.42, "magnetic_order": "none", "formation_energy_with_spin_orbit_eV_per_atom": -0.437, "band_gap_with_spin_orbit_eV": 0.0, "states_at_fermi_level_with_spin_orbit_per_eV_per_atom": 0.74, "dimensions_of_bonding": 3, "is_polar": false, "nearest_neighbours_Å": {"Ni–Ni": 2.38, "Sc–Ni": 2.4, "Sc–Te": 3.24}, "neighbours": {"Sc": "4 Ni (1 at 2.40, 2 at 2.74 and 1 at 3.20 Å), 1 Te at 3.24 Å and 9 Sc (4 at 3.32, 4 at 3.39 and 1 at 3.43 Å)", "Ni": "1 Ni at 2.38 Å and 8 Sc (2 at 2.40, 4 at 2.74 and 2 at 3.20 Å)", "Te": "12 Sc at 3.24 Å [TeSc₁₂ icosahedron]"}, "lowest_mixture_of_other_formulas": [{"formula": "Sc2Ni", "space_group": "Pnma", "share_of_atoms": 0.711, "formation_energy_eV_per_atom": -0.337, "structure_is_by_analogy": true}, {"formula": "Sc5Ni2Te2", "space_group": "Pnma", "share_of_atoms": 0.237, "formation_energy_eV_per_atom": -0.843, "structure_is_from": "the Materials Project"}, {"formula": "ScNi", "space_group": "Pm-3m", "share_of_atoms": 0.053, "formation_energy_eV_per_atom": -0.466, "structure_is_from": "the Materials Project"}], "energy_above_that_mixture_meV_per_atom": 25}, "notes_on_the_results": {"notes": ["The relaxed crystal is itself among the listed phases, one from Alexandria.", "No lower state came from starting with parallel or opposed spins."]}, "run_times": {"relaxation_and_ground_state": ["The learned potential PET-OMat, first guess at the structure, which DFT may not use (19 atoms): 9 s on 4 vCPUs (AMD EPYC).", "r²SCAN single point, 4 runs (19 atoms): from 10 s (5×5×5 k-mesh, light settings) to 21 s (256 k-points) on 4 vCPUs (AMD EPYC), summing to 56 s.", "r²SCAN single point, 8 runs (spin-polarised, light settings): from 9 s to 66 s (both of those: 19 atoms, 5×5×5 k-mesh) on 16 vCPUs (AMD EPYC), summing to 3.3 min.", "r²SCAN relaxation (19 atoms, 5×5×5 k-mesh, 5 steps): 10 s on 16 vCPUs (AMD EPYC).", "r²SCAN single point with band energies (19 atoms, 5×5×5 k-mesh, bands at 59 k-points): 20 s on 16 vCPUs (AMD EPYC).", "r²SCAN single point with density of states (19 atoms, 4×4×4 k-mesh, 8×8×8 k-mesh for the density of states): 10 s on 16 vCPUs (AMD EPYC).", "r²SCAN+SOC single point with density of states (19 atoms, 4×4×4 k-mesh, 8×8×8 k-mesh for the density of states): 29 s on 16 vCPUs (AMD EPYC).", "Together these used 76 vCPU-minutes."]}}